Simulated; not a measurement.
{"formula": "Cd4SiS6", "space_group": "Cc", "property": "elastic stiffness", "method": {"name": "r²SCAN, from the stresses under strains of about 1% with the atoms relaxed, at 0 K", "program": "dft", "known_error": "In our tests of r²SCAN on semiconductors and insulators without moments, the bulk modulus was typically 6% from the measured one (167 crystals), and the shear modulus 4%, mostly too high (57)."}, "notes": ["The constants are the independent ones, in Voigt's notation, with x along a and y in the plane of a and b.", "The first three moduli are a polycrystal's, as Hill's means of Reuss's and Voigt's bounds, and they give the sound speeds and the Debye temperature. The hydrostatic bulk modulus is a single crystal's, in the limit of zero pressure. The minimum conductivity is Cahill's estimate of what vibrations alone would carry in the same solid fully disordered, at high temperature, and isn't the crystal's.", "An elastically stable crystal can still have unstable vibrations.", "The remaining notes are on the crystal's structure and ground state.", "The gap in r²SCAN is typically 20 to 30% too narrow, by our tests."], "values": {"bulk_modulus_GPa": 42.0, "shear_modulus_GPa": 19.2, "young_modulus_GPa": 50.0, "poisson_ratio": 0.3, "elastically_stable": true, "elastic_constants_GPa": {"C11": 68.3, "C12": 31.2, "C13": 26.3, "C22": 65.6, "C23": 29.3, "C33": 71.2, "C44": 19.7, "C55": 18.3, "C66": 19.1, "C15": -0.2, "C25": 0.7, "C35": 3.5, "C46": 0.1}, "density_g_per_cm3": 4.32, "hydrostatic_bulk_modulus_GPa": 41.9, "bulk_modulus_bounds_GPa": [41.9, 42.1], "shear_modulus_bounds_GPa": [19.1, 19.3], "universal_anisotropy_index": 0.05, "bulk_over_shear_modulus": 2.19, "young_moduli_along_x_y_z_GPa": [50.7, 46.5, 54.7], "linear_compressibilities_along_x_y_z_per_TPa": [7.96, 7.94, 7.92], "longitudinal_sound_speed_km_per_s": 3.95, "transverse_sound_speed_km_per_s": 2.11, "mean_sound_speed_km_per_s": 2.36, "debye_temperature_K": 245, "minimum_lattice_thermal_conductivity_W_per_m_K": 0.56}, "measured": ["Measured: density 4.446 g/cm³ (monoclinic, single crystal, X-ray density).", "Measured: density 4.446 g/cm³ (monoclinic, calculated from lattice parameters).", "Measured: density 4.41 g/cm³ (monoclinic, direct density measurement)."], "structure": {"cell": {"a": 12.432, "b": 7.097, "c": 12.457, "beta": 110.54}, "sites": [["Cd", "4a", 0, 0.0774, 0], ["Cd", "4a", 0.1319, 0.3023, 0.3446], ["Cd", "4a", 0.3167, 0.3879, 0.6926], ["Cd", "4a", 0.3441, 0.1056, 0.0043], ["Si", "4a", 0.0674, 0.23, 0.7549], ["S", "4a", 0.1116, 0.4719, 0.6768], ["S", "4a", 0.1373, 0.0131, 0.2068], ["S", "4a", 0.1405, 0.2703, 0.9354], ["S", "4a", 0.3222, 0.2485, 0.507], ["S", "4a", 0.3863, 0.2617, 0.2031], ["S", "4a", 0.4485, 0.2707, 0.8862]], "relaxed_in": "r²SCAN", "starting_structure": "a measured one from the Crystallography Open Database"}, "ground_state": {"method": "r²SCAN", "program": "dft", "energy_above_hull_meV_per_atom": 0, "magnetic_order": "none"}, "run_times": {"this_property": ["r²SCAN relaxation in a fixed cell for the elastic constants, 9 runs (22 atoms, 32 k-points): from 12 s (3 steps) to 38 s (5 steps) on 16 vCPUs, summing to 3.9 min."]}}